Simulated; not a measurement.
{"formula": "HoCu2Ge2", "space_group": "I4/mmm", "property": "plasma frequency and Fermi velocity", "method": {"name": "r²SCAN", "program": "Our DFT code and BoltzTraP2 26.3.1", "known_error": "In our tests on 28 metals, its plasma frequencies missed the measured ones by 13% in the median and were mostly too high, most of all in the magnets Fe and FeSn, at 1.7 and 2.6 times the measured."}, "notes": ["BoltzTraP2 interpolated the bands from 264 irreducible k-points. The sums over the Fermi surface are at 300 K, without spin–orbit coupling. The plasma frequency is Drude's, unscreened. All electrons are taken to have one mean free path λ, which isn't calculated. Correlations that make electrons heavier are left out.", "The remaining notes are on the crystal's structure and ground state.", "Ho is calculated as trivalent, with its 4f electrons held in the core, so their moment and levels are left out. Its PAW file is pslibrary's, regenerated with an added f projector that was set by agreement with VASP."], "structure": {"cell": {"a": 4.007, "c": 10.257}, "sites": [["Ho", "2a", 0, 0, 0], ["Cu", "4d", 0, 0.5, 0.25], ["Ge", "4e", 0, 0, 0.3813]], "relaxed_in": "r²SCAN", "starting_structure": "a calculated one from the Materials Project"}, "values": {"plasma_frequency_eV": 4.74, "rms_fermi_velocity_1e5_m_per_s": 8.21, "resistivity_times_mean_free_path_1e-16_ohm_m2": 18.9, "lowest_plasma_frequency_eV": 4.31, "highest_plasma_frequency_eV": 4.93, "resistivity_times_mean_free_path_along_best_axis_1e-16_ohm_m2": 18.8, "resistivity_times_mean_free_path_along_worst_axis_1e-16_ohm_m2": 19.0}, "ground_state": {"method": "r²SCAN", "program": "our DFT code", "energy_above_hull_meV_per_atom": 0, "magnetic_order_without_4f_moments": "none"}, "notes_on_the_results": {"notes": ["The plasma frequency is 4.93 eV in the ab plane and 4.31 along c, with a root mean square of 4.74. On their own k-mesh, these sums have 0.21 states per eV and atom at the Fermi level.", "The resistivity times λ is 18.8 × 10⁻¹⁶ Ω m² in the ab plane and 19.0 along c, with a harmonic mean of 18.9."]}, "run_times": {"this_property": ["Our DFT code, r²SCAN single point with band energies, 3 runs (5 atoms, 512 k-points): from 9 s (bands at 89 k-points) to 15 s (bands at 320 k-points) on 4 vCPUs (AMD EPYC), summing to 39 s.", "BoltzTraP2, band interpolation and Boltzmann transport, 2 runs (5 atoms, 2 bands): 7 s (89 irreducible k-points) and 8 s (264 irreducible k-points) on 4 vCPUs (AMD EPYC).", "Together these used 3.6 vCPU-minutes."]}}